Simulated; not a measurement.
{"formula": "Y3BSe6", "space_group": "Cmc2_1", "property": "spin–orbit splittings at the band edges", "method": {"name": "r²SCAN with spin–orbit coupling", "program": "dft", "known_error": "In our tests on 11 semiconductors with no atom heavier than tellurium, r²SCAN's split-off energies were typically 5% under the measured ones (in Carrier and Wei, arXiv:cond-mat/0403409), while its gaps are usually too narrow, and its spin splittings have had only one test against measurement (Sakano et al., arXiv:1205.3005)."}, "notes": ["The bands, and so the gap, were made self-consistent with spin–orbit coupling, with no atom moved.", "Coordinates of k are in the reciprocal axes of the conventional cell.", "The remaining notes are on the crystal's structure and ground state.", "The gap in r²SCAN+rVV10 is typically 20 to 30% too narrow, by our tests."], "values": {"r²SCAN_gap_without_the_coupling_eV": 1.88, "r²SCAN_gap_with_the_coupling_eV": 1.8, "valence_top_at": "Γ", "conduction_bottom_at": "near k = (0, 1, 0.17)", "valence_spin_splitting_meV": 0, "valence_spin_splitting_coefficient_α_eV_Å": 0.06, "conduction_spin_splitting_meV": 0}, "structure": {"cell": {"a": 11.049, "b": 13.554, "c": 6.511}, "sites": [["Y", "4a", 0, 0.0985, 0], ["Y", "8b", 0.1815, 0.4001, 0.1093], ["B", "4a", 0, 0.3023, 0.6545], ["Se", "4a", 0, 0.2891, 0.3366], ["Se", "4a", 0, 0.4474, 0.773], ["Se", "8b", 0.1524, 0.2412, 0.7956], ["Se", "8b", 0.163, 0.0363, 0.3042]], "relaxed_in": "r²SCAN+rVV10", "starting_structure": "a calculated one from the Alexandria database"}, "ground_state": {"method": "r²SCAN+rVV10", "program": "dft", "energy_above_hull_meV_per_atom": 71, "magnetic_order": "none"}, "notes_on_the_results": {"notes": ["Without the coupling, neither edge is a threefold level that lies clear of the other bands, so no split-off energy is given.", "Spins at the valence edge: the band's two branches lie within 1 meV of each other. Near Γ they part by 2αk, with a linear coefficient α of 0.06 eV Å along [0 1 0] and next to nothing across it. The spins keep mostly to one axis, along [1 0 0]. Their component along it makes up 92% of their squared length, with each direction of k weighted by its splitting squared. Rashba's pattern makes up 77% of the spins' squared length, with the same weights.", "Spins at the conduction edge: the band's two branches lie within 1 meV of each other. The edge lies 0.161 Å⁻¹ from the zone-boundary point k = (0, 1, 0), where time reversal makes them meet, and 20 meV lower than the band there. That is more than the splitting, so the edge has been moved by something else, and no linear coefficient describes it."]}, "run_times": {"this_property": ["r²SCAN single point, 2 runs (20 atoms): 18 s (24 k-points) and 52 s (90 k-points) on 4 vCPUs (AMD EPYC).", "r²SCAN single point with band energies (20 atoms, 24 k-points, bands at 49 k-points): 25 s on 16 vCPUs (AMD EPYC).", "r²SCAN single point with band energies (20 atoms, 24 k-points, bands at 15 k-points): 37 s on 4 vCPUs (AMD EPYC).", "r²SCAN+SOC single point with band energies (20 atoms, 24 k-points, with a search for the band edges over many further k-points): 2.2 min on 16 vCPUs (AMD EPYC).", "Together these used 49 vCPU-minutes."]}}